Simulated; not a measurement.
{"formula": "Ca2W3O8", "space_group": "Cm", "property": "spontaneous polarisation and its reversal", "method": {"name": "r²SCAN+U (U = 3 eV on W), by the Berry phase along a path from a relaxed non-polar structure, at 0 K", "program": "The DFT code, with our own scripts for that structure, the path, the branch and the barrier", "known_error": "In our tests on 22 ferroelectric phases, the polarisation at 0 K was typically 28% from the one measured at finite temperature and usually too high, by half or more in all five with barriers under 5 meV per atom. At worst it was 6.6 times the measured one in SrBi₂Ta₂O₉ and 3.5 times in Sn₂P₂S₆, or 1.9 and 2.3 times other published values, which we took up only after seeing those misses. No measurement tests the barrier or the field."}, "notes": ["The polarisation is the change from the reference, a non-polar structure halfway to the reversed crystal, on the one branch that the Berry phase follows over 9 points of a path from there to the crystal, which are interpolated and not relaxed. It is the charge that this route carries, and one that moves other atoms, or turns whole molecules, can give another size or the opposite sign.", "The components add as vectors along the cell's oblique axes, and so aren't projections.", "The reference was relaxed with its symmetry held, and is given with its own axes, origin and order of sites.", "The shifts of the crystal's sites run from the reference to the crystal, and are measured from the mean of the O atoms.", "The reference is the top of the path. Another route could be easier.", "Of three far references that were found, DFT was given only the two that a learned potential, PET-OMat, chose after relaxing each itself. No value here is the potential's.", "References were sought only in the crystal's primitive cell. An antipolar order that needs a larger cell wasn't tried, and could lie far lower, even below the crystal.", "The values leave out spin–orbit coupling.", "The remaining notes are on the crystal's structure and ground state.", "A U works against bonds between atoms of Mo or W, and favours moments in their place. There are such bonds in this crystal, whose energy above the hull may therefore be much too high, unless the competing phases have them too.", "In our tests on oxides, the gap in r²SCAN with a U missed measured ones by 0.5 eV on average, and was about as often too wide as too narrow."], "caution": "Some of these results are doubtful; see the notes after them.", "structure": {"cell": {"a": 11.528, "b": 5.834, "c": 5.065, "beta": 105.64}, "sites": [["Ca", "2a", 0, 0, 0], ["Ca", "2a", 0.4416, 0, 0.3269], ["W", "2a", 0.714, 0, 0.0996], ["W", "4b", 0.2142, 0.2694, 0.6687], ["O", "2a", 0.1162, 0, 0.7185], ["O", "2a", 0.3082, 0, 0.5777], ["O", "2a", 0.5797, 0, 0.7378], ["O", "2a", 0.8195, 0, 0.5308], ["O", "4b", 0.117, 0.2771, 0.2647], ["O", "4b", 0.3333, 0.2698, 0.0352]], "relaxed_in": "r²SCAN+U (U = 3 eV on W)", "starting_structure": "a calculated one from the Open Quantum Materials Database"}, "values": {"spontaneous_polarisation_μC_per_cm2": 48.8, "switching_barrier_upper_bound_meV_per_atom": 70.6, "polar_well_depth_upper_bound_meV_per_atom": 70.6, "ideal_switching_field_upper_bound_MV_per_cm": null, "its_components_along_the_axes_μC_per_cm2": {"a": 4.8, "c": 49.8}, "quanta_between_branches_μC_per_cm2": {"a": 113, "c": 49.5}, "shifts_along_the_polarisation_Å": {"Ca1": 0.1, "Ca2": 0.05, "W1": -0.23, "W2": 0.12, "O1": -0.08, "O2": 0.11, "O3": 0.02, "O4": -0.07, "O5": 0.01, "O6": 0.0}, "reference_band_gap_eV": 0.35, "reference_energy_above_the_crystal_meV_per_atom": 70.6, "reference_structure": {"space_group": "C2/m", "cell": {"a": 11.682, "b": 5.809, "c": 4.905, "beta": 104.74}, "sites": [["Ca", "4i", 0.2738, 0, 0.8295], ["W", "2a", 0, 0, 0], ["W", "4h", 0, 0.2279, 0.5], ["O", "4i", 0.1252, 0, 0.4081], ["O", "4i", 0.4111, 0, 0.5923], ["O", "8j", 0.1097, 0.2352, 0.8866]]}}, "ground_state": {"method": "r²SCAN+U", "program": "dft", "energy_above_hull_meV_per_atom": 170, "magnetic_order": "none"}, "notes_on_the_results": {"notes": ["Those differ slightly, which adds to the error of any difference between the runs, and can by itself fail a check.", "No switching field is given, since the polarisation, as interpolated over 8 even steps, grows only slowly along part of the path, or falls there.", "The path has a gap at every point that was calculated.", "The search went on to far references, which take a large shear, or a shift of over 1.2 Å for some atom or 0.56 Å as a root mean square. Their paths' values are printed only for comparison, since a real crystal may well not switch by so long a route.", "A far one, in space group P-1, lies 247 meV per atom above the crystal. Its unrelaxed path's barrier is 369 meV per atom, and it carries 50.6 μC/cm².", "A far one, in space group C2/m, lies 361 meV per atom above the crystal. It gives no firm polarisation, since it has no gap, or one under 0.15 eV, in r²SCAN+U (whose gaps are usually too narrow). Followed across the little gap that is left, its path gives a polarisation of 4.7 μC/cm² along [1 0 0.17] and a barrier of at most 534 meV per atom, which are too unsure to be given as values.", "The remaining notes are on the crystal's structure and ground state.", "The lowest calculated mixture of competing phases rests on the fitted energy of W, with which that metal's compounds are usually off by 0.1 eV for each of its atoms, and seldom by over 0.3. Alloys and other metal-rich compounds of W are left out in r²SCAN+U, and one of them might lower the mixture."]}, "run_times": {"this_property": ["r²SCAN+U relaxation (13 atoms, 60 k-points, 9 steps): 20 s on 4 vCPUs (AMD EPYC).", "r²SCAN+U relaxation, 6 runs (13 atoms): from 7 s (120 k-points, 2 steps) to 31 s (64 k-points, 19 steps) on 16 vCPUs (AMD EPYC), summing to 2.0 min.", "r²SCAN+U single point (13 atoms, 256 k-points): 26 s on 4 vCPUs (AMD EPYC).", "r²SCAN+U single point (13 atoms, 240 k-points): 11 s on 16 vCPUs (AMD EPYC).", "r²SCAN+U single point with band energies, 9 runs (13 atoms): from 8 s (256 k-points, bands at 26 k-points) to 20 s (240 k-points, bands at 370 k-points) on 16 vCPUs (AMD EPYC), summing to 2.1 min.", "r²SCAN+U single point with Berry-phase polarisation, 36 runs (13 atoms): from 13 s (441 k-points) to 46 s (392 k-points) on 16 vCPUs, summing to 17 min.", "The learned potential PET-OMat, screening of polarisation-switching paths (13 atoms, 3 paths): 23 s on 4 vCPUs (AMD EPYC).", "r²SCAN+U single point with Berry-phase polarisation (13 atoms, 392 k-points): 52 s on 16 vCPUs (AMD EPYC).", "Together these used 5.9 vCPU-hours."]}}